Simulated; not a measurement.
{"material": "amorphous Sb₁₉Sn₁₁Te₆₄S₆", "family": "selector and phase-change alloys", "design": {"base": "Te", "second": "S", "second_percent": 6, "third": "Sb", "third_percent": 19, "fourth": "Sn", "fourth_percent": 11}, "nominal_atomic_percent": {"S": 6.0, "Sb": 19.0, "Sn": 11.0, "Te": 64.0}, "method": "One cell of this glass, which learned potentials quenched from the melt and DFT then relaxed. One cell's values scatter about the glass's. The melts were cooled under a load, which was chosen to bring six trial glasses near their measured densities. So fast a quench leaves more disorder than a real glass has, and the composition may really crystallise or unmix. VASP then calculated the cells in r²SCAN+rVV10 at one k-point, without spin. A cell counts as relaxed if no force is over 0.15 eV/Å. A learned potential proposes how the ions follow a strain or a field, and directions in which it slides are pinned. That can leave one cell's modulus a fifth too high. The moduli are Voigt's averages, an upper bound. Neighbours are counted within 0.4 Å of the sum of their covalent radii but not across four-membered rings, and their means are over the atoms. The mean bond length averages each kind of bond's median. The formation energy is from the elements' crystals and molecules, whose runs had their own cutoff and k-meshes, with no correction. The electrons' responses are plain r²SCAN's. The spectrum is of independent electrons on a finer mesh, with the empty bands raised by HSE06's shift. Tauc's line is fitted where α is 100,000 to 400,000 per cm. The index is at 1550 nm, from that spectrum alone. The index leaves out the defects' absorption, below the Tauc gap or under 0.25 eV in r²SCAN. A nearly gapless cell's index can be a fifth from the others'.", "check_against_measurements": {"summary": "Against measurements on chalcogenide films and glasses, this method's mean error, and its root-mean-square error in a change, were: density 3% low and 4% (32 cases, and 1 with no value); Young's modulus 14% low and 20% (32 cases); index 7% high and 11% (18 cases); dielectric constant κ 4% high and 24% (8 cases, and 2 with no value); Tauc gap 22% low and 29% (27 cases). Over amorphous materials of all sorts, they were 1% high and 2% for 50 bond lengths, and 1% high and 13% for 53 coordination numbers. Between like materials the Tauc gap did no better than predicting no change. There were too few cases to judge dielectric constant κ. No formation energy or thermal conductivity was compared.", "properties": {"density": {"bar": "met", "least_change_taken_as_resolved": "10%"}, "Young's modulus": {"bar": "missed, with an error in a change of 20%, against a bar of 13% and 44% for predicting no change", "least_change_taken_as_resolved": "22%"}, "refractive index": {"bar": "missed, with an error in a change of 11%, against a bar of 3.5% and 22% for predicting no change", "least_change_taken_as_resolved": "13%"}, "mean bond length": {"bar": "missed, with an error in a change of 2.7% among films, against a bar of 2% and 22% for predicting no change", "least_change_taken_as_resolved": "4%"}, "mean coordination number": {"bar": "missed, with an error in a change of 13% (15% among films), against a bar of 10% and 69% for predicting no change", "least_change_taken_as_resolved": "17%"}}, "failed": {"Tauc gap, between like materials": "an error in a change of 29%, against a bar of 9% and 24% for predicting no change"}}, "atoms_in_the_cell": {"S": 6, "Sb": 18, "Sn": 11, "Te": 62}, "density_g_per_cm3": 5.816, "youngs_modulus_gpa": 23.257, "mean_coordination": 2.66, "mean_bond_length_angstrom": 2.878, "formation_energy_ev_per_atom": -0.017, "bulk_modulus_gpa": 20.079, "shear_modulus_gpa": 8.898, "failures": [], "structure_from_the_learned_potential": {"cubic_cell_side_angstrom": 14.763, "positions_angstrom": {"S": [[4.788, 7.552, 7.006], [12.011, 12.85, 4.215], [11.955, 4.101, 6.418], [8.997, 10.936, 5.299], [12.568, 14.381, 12.69], [0.892, 0.664, 10.752]], "Sb": [[13.091, 12.499, 6.391], [10.13, 5.469, 5.271], [14.64, 13.331, 1.757], [8.474, 1.571, 14.72], [7.862, 13.288, 2.727], [12.587, 8.497, 13.618], [3.539, 6.957, 8.946], [8.228, 12.857, 6.68], [7.002, 8.737, 13.364], [12.35, 5.384, 8.523], [9.499, 5.188, 12.604], [14.024, 11.79, 12.411], [10.675, 12.653, 13.46], [4.369, 1.918, 7.244], [3.853, 9.266, 3.843], [1.185, 2.896, 2.08], [1.463, 4.439, 9.169], [2.245, 13.431, 10.899]], "Sn": [[11.102, 1.225, 11.331], [11.362, 0.793, 4.071], [6.566, 12.831, 13.662], [5.723, 13.73, 9.9], [7.85, 6.89, 9.258], [10.349, 11.2, 2.915], [6.537, 3.318, 10.025], [7.658, 9.015, 6.482], [3.845, 4.315, 12.839], [0.186, 1.091, 13.184], [13.94, 4.304, 12.722]], "Te": [[8.481, 10.784, 8.908], [12.187, 6.435, 11.667], [1.341, 6.309, 3.653], [8.619, 3.391, 6.594], [3.435, 13.621, 8.294], [6.112, 4.345, 7.166], [6.093, 0.031, 1.069], [10.784, 3.815, 2.89], [4.988, 10.416, 6.28], [13.346, 6.119, 0.585], [4.525, 6.276, 0.227], [5.496, 12.956, 5.171], [1.681, 10.016, 1.43], [10.744, 8.253, 3.488], [14.249, 4.363, 4.045], [1.565, 5.964, 12.119], [6.89, 3.461, 12.932], [7.566, 6.529, 0.437], [11.563, 10.683, 11.501], [2.806, 9.687, 9.543], [4.72, 1.601, 4.198], [14.578, 12.199, 9.547], [1.374, 12.144, 5.446], [7.537, 0.735, 8.798], [9.437, 4.381, 9.851], [10.295, 7.257, 0.955], [13.698, 3.093, 9.759], [2.105, 3.432, 6.587], [14.676, 9.354, 8.916], [8.62, 10.722, 14.709], [13.992, 0.527, 6.46], [4.563, 4.135, 2.12], [3.118, 12.008, 3.112], [6.129, 9.611, 2.16], [8.365, 0.441, 4.715], [13.629, 1.261, 1.573], [8.758, 14.236, 12.032], [10.822, 13.21, 8.187], [2.104, 0.795, 3.752], [7.409, 7.092, 4.053], [11.4, 1.079, 7.363], [4.704, 0.02, 12.27], [6.219, 10.994, 10.604], [3.573, 10.118, 12.202], [1.558, 13.471, 14.288], [1.33, 6.388, 0.773], [0.425, 9.189, 12.786], [8.116, 3.379, 2.24], [10.398, 7.775, 7.552], [12.632, 9.192, 6.624], [2.951, 2.087, 14.397], [11.013, 2.945, 13.725], [12.758, 11.375, 0.689], [4.816, 5.964, 4.275], [0.922, 9.423, 5.39], [14.163, 9.682, 2.936], [4.546, 11.147, 0.371], [0.103, 6.501, 7.578], [10.238, 14.413, 1.384], [9.054, 8.224, 11.543], [3.746, 2.572, 10.218], [5.497, 6.418, 10.958]]}}, "structure_relaxed_by_dft": {"cubic_cell_side_angstrom": 14.906, "positions_angstrom": {"S": [[4.686, 7.682, 7.131], [12.068, 12.99, 4.14], [12.058, 4.356, 6.42], [9.343, 11.077, 5.729], [12.602, 14.385, 12.731], [0.825, 0.728, 10.838]], "Sb": [[13.309, 12.712, 6.285], [10.075, 5.511, 5.475], [0.018, 13.234, 1.62], [8.621, 1.619, 14.703], [8.065, 13.377, 2.486], [12.696, 8.434, 13.852], [3.402, 7.192, 9.06], [8.415, 13.188, 6.781], [6.938, 8.659, 13.547], [12.392, 5.398, 8.678], [9.693, 5.333, 12.692], [14.112, 11.948, 12.589], [10.669, 12.801, 13.383], [4.334, 1.96, 7.374], [4.059, 9.315, 4.135], [1.17, 2.625, 2.187], [1.448, 4.472, 9.311], [2.102, 13.596, 10.624]], "Sn": [[11.193, 1.142, 11.335], [11.406, 0.763, 3.873], [6.284, 12.931, 13.781], [5.741, 13.945, 9.828], [7.777, 6.895, 9.375], [10.318, 11.153, 3.365], [6.814, 3.078, 10.206], [7.931, 9.191, 6.948], [3.869, 4.453, 13.096], [0.452, 1.231, 13.351], [14.024, 4.448, 12.934]], "Te": [[8.7, 11.18, 9.13], [12.363, 6.561, 11.679], [1.215, 6.218, 3.743], [8.124, 3.42, 6.196], [3.495, 13.974, 8.053], [6.201, 4.634, 7.769], [6.188, 0.036, 1.011], [10.827, 3.879, 3.015], [5.158, 10.527, 6.484], [13.438, 6.083, 0.598], [4.617, 6.199, 0.438], [5.749, 12.977, 5.303], [1.652, 10.214, 1.138], [11.302, 8.44, 3.96], [14.41, 4.093, 4.022], [1.562, 6.147, 12.458], [6.977, 3.769, 13.041], [8.067, 6.712, 0.485], [11.733, 10.758, 11.567], [2.887, 10.025, 9.712], [4.707, 1.467, 4.424], [14.611, 12.443, 9.503], [1.291, 12.092, 5.448], [7.573, 0.748, 8.589], [9.525, 4.373, 9.945], [10.382, 8.129, 1.135], [13.838, 3.166, 9.836], [1.929, 3.263, 6.779], [0.056, 9.65, 9.035], [8.386, 10.991, 14.582], [14.283, 0.504, 6.325], [4.687, 4.09, 2.3], [3.286, 11.864, 2.998], [6.455, 9.256, 2.607], [8.519, 0.334, 4.565], [13.802, 1.029, 1.436], [8.755, 14.467, 12.044], [11.06, 13.685, 8.187], [2.123, 0.585, 3.96], [7.243, 7.072, 4.393], [11.631, 1.27, 7.08], [4.742, 0.216, 12.176], [6.22, 11.211, 10.43], [3.487, 10.239, 12.382], [1.632, 13.628, 14.271], [1.334, 6.248, 0.832], [0.468, 9.29, 13.127], [8.252, 3.261, 2.213], [10.514, 7.799, 7.861], [12.778, 8.974, 6.595], [3.132, 2.06, 14.508], [11.166, 2.935, 13.751], [12.848, 11.618, 0.422], [4.709, 5.844, 4.486], [0.675, 9.394, 5.13], [14.207, 9.749, 2.632], [4.809, 11.046, 0.596], [0.04, 6.589, 7.943], [10.38, 14.568, 1.168], [8.989, 8.286, 11.669], [3.916, 2.519, 10.49], [5.349, 6.615, 11.058]]}}, "run_times": ["melt and quench on a learned NEP in LAMMPS, and an anneal on PET-MAD-S 1.6, 6 runs (97 to 103 atoms): 889 to 1,090 s each on 4 vCPUs (AMD EPYC, Intel Xeon).", "r²SCAN+rVV10 relaxation in VASP, 6 runs (97 to 103 atoms): 939 to 6,195 s each on 16 vCPUs (AMD EPYC).", "a step, with no result, 4 runs: 102 to 154 s each on 16 vCPUs (AMD EPYC, Intel Xeon).", "r²SCAN+rVV10 elastic constants in VASP, 6 runs (97 to 103 atoms): 1,622 to 3,150 s each on 16 vCPUs (AMD EPYC).", "HSE06 levels in VASP, 4 runs (97 to 103 atoms): 247 to 557 s each on 16 vCPUs (AMD EPYC).", "r²SCAN optical spectrum in VASP, 4 runs (97 to 103 atoms): 917 to 1,444 s each on 16 vCPUs (AMD EPYC)."]}